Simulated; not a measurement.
{"formula": "Tl2SrMgF6", "space_group": "C2/m", "property": "effective masses", "method": {"name": "r²SCAN without spin–orbit coupling or phonons, as the bare bands' conductivity masses, averaged over each edge's carriers at 300 K", "program": "The DFT code and BoltzTraP2 26.3.1", "known_error": "Without spin–orbit coupling, masses in compounds of Tl, Pb, Bi, Po or At can be far off, and in our tests on two lead chalcogenides were about four times the measured ones or more."}, "notes": ["A carrier's mass is the harmonic mean over directions.", "The distance to the next band is the least at one k-point, among the states within 0.1 eV of the edge.", "Spin–orbit coupling on its heavy atoms can change the masses markedly.", "Coordinates of k are in the reciprocal axes of the conventional cell.", "The remaining notes are on the crystal's structure and ground state.", "Without spin–orbit coupling, the gap in r²SCAN of a halide of Tl or Pb is typically about 10% too narrow.", "With spin–orbit coupling a gap in r²SCAN is usually too narrow, so it needn't be nearer the real one than the gap without."], "values": {"electron_mass_mₑ": 0.49, "electron_masses_by_direction_mₑ": {"normal to the bc plane": 0.29, "along b": 0.73, "along c": 0.75}, "electron_density_of_states_mass_mₑ": 0.53, "effective_density_of_conduction_states_at_300_K_per_cm3": 9.8e+18, "conduction_bottom_at": "zone-boundary point k = (1, 0, 0)", "distance_to_the_next_conduction_band_eV": 1.14, "hole_mass_mₑ": 1.9, "hole_masses_by_direction_mₑ": {"along b": 1.2, "at 15° from c": 2.0, "at 15° from the normal to the bc plane": 3.4}, "hole_density_of_states_mass_mₑ": 6.0, "effective_density_of_valence_states_at_300_K_per_cm3": 3.7e+20, "valence_top_at": "zone-boundary point k = (0.5, 0.5, −0.5)", "distance_to_the_next_valence_band_eV": 0.01}, "structure": {"cell": {"a": 10.551, "b": 6.051, "c": 6.279, "beta": 124.53}, "sites": [["Tl", "4i", 0.2398, 0, 0.7279], ["Sr", "2a", 0, 0, 0], ["Mg", "2d", 0, 0.5, 0.5], ["F", "4i", 0.2736, 0, 0.2324], ["F", "8j", 0.0292, 0.2646, 0.3081]], "relaxed_in": "r²SCAN", "starting_structure": "a calculated one from the Alexandria database"}, "ground_state": {"method": "r²SCAN", "program": "dft", "energy_above_hull_meV_per_atom": 45, "magnetic_order": "none"}, "run_times": {"this_property": ["r²SCAN single point with band energies (10 atoms, 60 k-points, bands at 95 k-points): 15 s on 4 vCPUs (Intel Xeon).", "r²SCAN single point with band energies, 4 runs (10 atoms, 60 k-points): from 11 s (bands at 277 k-points) to 17 s (bands at 265 k-points) on 16 vCPUs (Intel Xeon), summing to 57 s.", "BoltzTraP2, band interpolation and Boltzmann transport (10 atoms, 3 bands, 609 irreducible k-points): 6 s on 4 vCPUs (Intel Xeon).", "Together these used 17 vCPU-minutes."]}}